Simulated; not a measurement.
{"formula": "(VO)2(C2O4)(OH)2·2H2O", "space_group": "P-1", "property": "refractive index and optical absorption", "method": {"name": "r²SCAN+U+rVV10 by independent particles, moved to HSE06's gap, without excitons, local fields, phonons or spin–orbit coupling", "program": "dft", "known_error": "We have no test on magnets, and in our tests on 54 other crystals with direct gaps over 1.2 eV, it missed the refractive index measured below the gap by 3% on average."}, "notes": ["In a magnet one shift for all transitions is crude, and those within an ion's own shell, which colour many such crystals, are missing. Local fields would lower the index and the absorption most for light polarised perpendicular to its chains.", "The onsets share the error of HSE06's gap. In our tests on seven magnetic oxides of Ti or V, HSE06's gap was 0.9 to 2.2 eV wider than the measured one.", "The remaining notes are on the crystal's structure and ground state.", "r²SCAN+U+rVV10 can choose the wrong magnetic order, or give one to a crystal that really has none.", "A U can give moments to a compound with one d electron that really has none, as it does the metal SrVO₃, and VO₂, whose ions really pair."], "caution": "The crystal's structure or ground state is in some doubt; see the notes after the results.", "structure": {"cell": {"a": 5.114, "b": 5.582, "c": 7.134, "alpha": 76.1, "beta": 69.3, "gamma": 76.23}, "sites": [["V", "2i", 0.0584, 0.2089, 0.3122], ["H", "2i", 0.1666, 0.6378, 0.2936], ["H", "2i", 0.2351, 0.125, 0.6317], ["H", "2i", 0.4642, 0.4544, 0.2744], ["C", "2i", 0.4034, 0.0557, 0.9343], ["O", "2i", 0.064, 0.1283, 0.5972], ["O", "2i", 0.1649, 0.1743, 0.017], ["O", "2i", 0.241, 0.6101, 0.6668], ["O", "2i", 0.2898, 0.4902, 0.2343], ["O", "2i", 0.5024, 0.0187, 0.7537]], "relaxed_in": "r²SCAN+U+rVV10 (U = 1 eV on V)", "starting_structure": "a calculated one from the Materials Cloud three-dimensional crystals database, as copied in the data set Massive Atomic Diversity"}, "values": {"refractive_index_at_long_wavelengths": 1.77, "electronic_permittivity": 3.15, "refractive_index_at_589_nm": 1.81, "refractive_index_at_589_nm_by_polarisation": {"at 28° from b": 1.6, "at 10° from c": 1.75, "at 46° from a": 2.03}, "birefringence_at_long_wavelengths": 0.398, "birefringence_at_589_nm": 0.428, "abbe_number": 34, "onset_of_direct_absorption_at_1_per_μm_eV": 4.07, "onset_above_band_gap_eV": 0.0, "onset_of_direct_absorption_at_10_per_μm_eV": 4.51, "direct_absorption_at_589_nm_per_μm": 0, "efficiency_of_an_ideal_solar_cell_0.5_μm_thick_by_direct_absorption_percent": 0.0}, "ground_state": {"method": "r²SCAN+U+rVV10", "program": "dft", "energy_above_hull_meV_per_atom": 37, "magnetic_order": "antiferromagnetic", "kind_of_order_is_decided_in_this_method": false}, "notes_on_the_results": {"notes": ["Every transition is moved up by 1.57 eV, which makes the least direct gap 4.07 eV, as in HSE06. That is also its band gap.", "The transition across r²SCAN+U+rVV10's least direct gap is weak: its Kane energy 2|p|²/m is 0.09 eV, as a mean over polarisations. That is summed over the 2 transitions within about 0.03 eV of the lowest. The first transition at that point whose mean Kane energy is 1 eV or more lies 2.68 eV higher.", "Some polarisation reaches 1 per μm at 4.07 eV, and each has done so by 4.32 eV. But they don't all reach it at once until 4.49 eV.", "Up to 11 eV, the mean ε₂, smoothed, has 5 peaks, of which the lowest in energy and the most prominent are 0.93 at 4.6 eV, 3.5 at 7.4 eV, 3.9 at 8.1 eV and 3.4 at 10.0 eV.", "The remaining notes are on the crystal's structure and ground state.", "The magnetic order is undecided, since the lowest states are too close to rank with confidence.", "The gap depends on the order: in r²SCAN+U+rVV10 and on the same k-points, another state, with a net moment of 1.0 μB per formula unit, has a gap that is 0.11 eV narrower."]}, "run_times": {"this_property": ["HSE06 single point with band energies (40 atoms, 24 k-points, bands at 5 k-points, spin-polarised): 66 s on 16 vCPUs (AMD EPYC).", "r²SCAN+U+rVV10 single point with independent-particle optics, 2 runs (40 atoms, 140 k-points, spin-polarised): 1.9 min (1 k-point for the optics, 72 empty bands) and 57 min (112 empty bands) on 16 vCPUs (AMD EPYC).", "Together these used 16 vCPU-hours."]}}